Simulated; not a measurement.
{"formula": "SrPd5Sn3", "space_group": "Cmcm", "property": "relaxed structure and formation energy", "method": {"name": "r²SCAN", "program": "dft", "known_error": "On alloys and other crystals with few anions or none in our tests, it missed measured formation enthalpies by 0.05 eV per atom and volumes by 1.5% on average. Its competing phases and elements may have used any of our builds. Put on one zero, their energies agreed within 0.13 meV per atom in nine of ten, but about one magnetic run in fifty ended in another state."}, "notes": ["A learned potential took the relaxation's first steps, and DFT finished it. No distortion of lower symmetry was looked for, except any that an order of spins or orbitals brings, so the crystal may be unstable against one.", "The values with spin–orbit coupling rest on a further run, with no atom moved. All the others leave it out.", "The hull is built from a list of measured and predicted phases of these elements, in the same method. Most of those were relaxed by a learned potential and then loosely by DFT, which in a few left the potential's cell as it was.", "In our tests the cohesive energies of 22 transition metals missed by 0.4 eV per atom on average, and a compound carries its elements' errors in proportion.", "The states at the Fermi level are averaged over about 0.1 eV.", "A label such as Pd1 counts that element's sites, in the structure's order.", "The formation energy is relative to fcc Sr (ferromagnetic in r²SCAN, unlike the real metal; the moments lower that metal by about 8 meV per Sr atom), fcc Pd (ferromagnetic in r²SCAN, unlike the real metal; the moments lower that metal by about 10 meV per Pd atom) and grey Sn.", "Our list of phases has no other structure of this formula, so none was compared.", "r²SCAN puts grey tin, the reference for Sn, about 0.1 eV per atom too far below white tin, the metal (against the real difference in Mehl et al., arXiv:2010.07168). So a metal's formation energy can be about 0.1 eV too high for each Sn atom, as our fit to measured intermetallics also finds, with a wide scatter. That changes its energy above the hull only where elemental Sn is a competing phase."], "values": {"formation_energy_eV_per_atom": -0.608, "energy_above_hull_meV_per_atom": 40, "cohesive_energy_eV_per_atom": 4.17, "band_gap_eV": 0.0, "states_at_fermi_level_per_eV_per_atom": 0.44, "unenhanced_sommerfeld_coefficient_mJ_per_K2_per_mol_of_atoms": 1.04, "density_g_per_cm3": 8.49, "volume_Å3_per_atom": 21.2, "magnetic_order": "none", "formation_energy_with_spin_orbit_eV_per_atom": -0.603, "band_gap_with_spin_orbit_eV": 0.0, "states_at_fermi_level_with_spin_orbit_per_eV_per_atom": 0.44, "dimensions_of_bonding": 3, "is_polar": false, "nearest_neighbours_Å": {"Pd–Sn": 2.57, "Sr–Sn": 3.53}, "neighbours": {"Sr": "7 Sn (4 at 3.53, 1 at 3.71 and 2 at 3.79 Å), 10 Pd (4 at 3.74, 4 at 3.80 and 2 at 4.03 Å) and 2 Sr at 4.15 Å", "Pd1": "4 Sn at 2.73 Å and 6 Pd (2 at 2.82 and 4 at 2.89 Å)", "Pd2": "4 Sn (1 at 2.57, 1 at 2.67 and 2 at 2.73 Å), 5 Pd (1 at 2.82, 2 at 3.07 and 2 at 3.23 Å) and 2 Sr at 3.74 Å", "Pd3": "4 Sn (2 at 2.66, 1 at 2.68 and 1 at 2.69 Å), 5 Pd (1 at 2.84, 2 at 2.89 and 2 at 3.07 Å) and 2 Sr at 3.80 Å", "Sn1": "6 Pd (4 at 2.66 and 2 at 2.67 Å) and 3 Sr (1 at 3.71 and 2 at 3.79 Å) [2 more Pd at 3.65 Å]", "Sn2": "7 Pd at 2.57 to 2.73 Å and 2 Sr at 3.53 Å"}, "shortest_distances_of_other_pairs_Å": {"Sn–Sn": 3.55}, "lowest_mixture_of_other_formulas": [{"formula": "SrPd4Sn2", "space_group": "I4/mcm", "share_of_atoms": 0.389, "formation_energy_eV_per_atom": -0.678, "structure_is_by_analogy": true}, {"formula": "Pd2Sn", "space_group": "Pnma", "share_of_atoms": 0.333, "formation_energy_eV_per_atom": -0.528, "structure_is_from": "the Materials Project"}, {"formula": "SrPd2Sn2", "space_group": "P2_1/m", "share_of_atoms": 0.278, "formation_energy_eV_per_atom": -0.747, "structure_is_from": "OQMD"}], "energy_above_that_mixture_meV_per_atom": 40}, "structure": {"cell": {"a": 4.146, "b": 13.761, "c": 13.379}, "sites": [["Sr", "4c", 0, 0.1631, 0.25], ["Pd", "4a", 0, 0, 0], ["Pd", "8f", 0, 0.1927, 0.5713], ["Pd", "8f", 0, 0.4558, 0.1438], ["Sn", "4c", 0, 0.8935, 0.25], ["Sn", "8f", 0, 0.3772, 0.5406]], "relaxed_in": "r²SCAN", "before_relaxation": {"source": "a calculated one from the Alexandria database", "space_group": "Cmcm", "cell": {"a": 4.197, "b": 13.871, "c": 13.457}, "sites": [["Sr", "4c", 0, 0.1655, 0.25], ["Pd", "4a", 0, 0, 0], ["Pd", "8f", 0, 0.1926, 0.5719], ["Pd", "8f", 0, 0.4564, 0.1437], ["Sn", "4c", 0, 0.8954, 0.25], ["Sn", "8f", 0, 0.3768, 0.5408]]}}, "notes_on_the_results": {"notes": ["The relaxed crystal is itself among the listed phases, one from Alexandria.", "No lower state came from starting with parallel spins."]}, "run_times": {"relaxation_and_ground_state": ["The learned potential PET-MAD, first guess at the structure, which DFT may not use (18 atoms): 11 s on 4 vCPUs (AMD EPYC).", "r²SCAN single point, 5 runs (18 atoms): from 18 s (96 k-points, light settings) to 69 s (240 k-points) on 4 vCPUs, summing to 3.5 min.", "r²SCAN relaxation (18 atoms, 96 k-points, 6 steps): 67 s on 4 vCPUs (Intel Xeon 6975P-C).", "r²SCAN relaxation (18 atoms, 240 k-points, 6 steps): 45 s on 16 vCPUs (AMD EPYC).", "r²SCAN single point with band energies (18 atoms, 180 k-points, bands at 124 k-points): 2.0 min on 4 vCPUs (AMD EPYC).", "r²SCAN single point with density of states (18 atoms, 96 k-points, 768-point k-mesh for the density of states): 2.0 min on 4 vCPUs (Intel Xeon 6975P-C).", "r²SCAN+SOC single point with density of states (18 atoms, 96 k-points, 768-point k-mesh for the density of states): 7 s on one H100 GPU.", "Together these used 47 vCPU-minutes and 7 s of an H100."]}}